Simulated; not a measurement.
{"formula": "Cs2NaNiCl6", "space_group": "P-3m1", "property": "relaxed structure and formation energy", "method": {"name": "r²SCAN+U+rVV10 (U = 2.4 eV on Ni)", "program": "dft", "known_error": "On oxides and halides with a U in our tests, it missed measured formation enthalpies by 0.03 eV per atom and volumes by 2% on average. Its competing phases and elements may have used any of our builds. Put on one zero, their energies agreed within 0.13 meV per atom in nine of ten, but about one magnetic run in fifty ended in another state."}, "notes": ["A learned potential took the relaxation's first steps, and DFT finished it. No distortion of lower symmetry was looked for, except any that an order of spins or orbitals brings, so the crystal may be unstable against one.", "The hull is built from a list of measured and predicted phases of these elements, in the same method. Most of those were relaxed by a learned potential and then loosely by DFT, which in a few left the potential's cell as it was.", "The energies of the metals with a U, and of O₂, F₂ and Cl₂, each have a shift that is fitted to measured formation enthalpies.", "The states at the Fermi level are averaged over about 0.1 eV.", "The formation energy is relative to bcc Cs, bcc Na, Ni's fitted energy and Cl₂'s fitted energy.", "Our list of phases has no other structure of this formula, so none was compared.", "r²SCAN+U+rVV10 can choose the wrong magnetic order, or give one to a crystal that really has none."], "caution": "Some of these results are doubtful; see the notes after them.", "values": {"formation_energy_eV_per_atom": -1.634, "energy_above_hull_meV_per_atom": 68, "band_gap_eV": 0.0, "states_at_fermi_level_per_eV_per_atom": 0.3, "unenhanced_sommerfeld_coefficient_mJ_per_K2_per_mol_of_atoms": 0.7, "density_g_per_cm3": 3.42, "volume_Å3_per_atom": 27.22, "magnetic_order": "ferromagnetic", "kind_of_order_is_decided_in_this_method": false, "net_moment_μB_per_formula_unit": 1.0, "dimensions_of_bonding": 3, "is_polar": false, "nearest_neighbours_Å": {"Ni–Cl": 2.36, "Na–Cl": 2.67, "Cs–Cl": 3.53}, "neighbours": {"Cs": "12 Cl (6 at 3.53, 3 at 3.60 and 3 at 4.03 Å) [CsCl₁₂ anticuboctahedron]", "Na": "6 Cl at 2.67 Å [NaCl₆ octahedron, angles 78 to 102°]", "Ni": "6 Cl at 2.36 Å [NiCl₆ octahedron]", "Cl": "1 Ni at 2.36 Å, 1 Na at 2.67 Å and 4 Cs (2 at 3.53, 1 at 3.60 and 1 at 4.03 Å)"}, "shortest_distances_of_other_pairs_Å": {"Na–Ni": 3.17}, "lowest_mixture_of_other_formulas": [{"formula": "CsNiCl3", "space_group": "P6_3/mmc", "share_of_atoms": 0.5, "formation_energy_eV_per_atom": -1.611, "structure_is_from": "the Materials Project"}, {"formula": "CsCl3", "space_group": "Pnma", "share_of_atoms": 0.2, "formation_energy_eV_per_atom": -1.248, "structure_is_by_analogy": true}, {"formula": "NaCl", "space_group": "Fm-3m", "share_of_atoms": 0.2, "formation_energy_eV_per_atom": -2.091, "structure_is_from": "the Materials Project"}, {"formula": "CsCl", "space_group": "Pm-3m", "share_of_atoms": 0.1, "formation_energy_eV_per_atom": -2.285, "structure_is_from": "the Materials Project"}], "energy_above_that_mixture_meV_per_atom": 68}, "structure": {"cell": {"a": 7.039, "c": 6.343}, "sites": [["Cs", "2d", "1/3", "2/3", 0.2515], ["Na", "1a", 0, 0, 0], ["Ni", "1b", 0, 0, 0.5], ["Cl", "6i", 0.1597, 0.8403, 0.7115]], "relaxed_in": "r²SCAN+U+rVV10 (U = 2.4 eV on Ni)", "before_relaxation": {"source": "a calculated one, made by putting other elements into a structure from the Materials Project or the Crystallography Open Database and relaxing it with the learned potential PET-OMat", "space_group": "P-3m1", "cell": {"a": 7.338, "c": 6.686}, "sites": [["Cs", "2d", "1/3", "2/3", 0.2947], ["Na", "1a", 0, 0, 0], ["Ni", "1b", 0, 0, 0.5], ["Cl", "6i", 0.1503, 0.8497, 0.7026]]}}, "notes_on_the_results": {"notes": ["Through its 6 Cl, Na shares faces with 2 Ni. Through its 6 Cl, Ni shares faces with 2 Na. That count leaves out Cs.", "The magnetic order is undecided, since the lowest states are too close to rank with confidence.", "Occupations of the d shells' natural orbitals, out of 1 for each spin, with U = 2.4 eV on Ni: Ni, majority 1.00 × 3, 0.92 × 2 and minority 1.00 × 3, 0.24 × 2.", "The electrons with a U may settle in several states, and this is the lowest that a search found in this cell.", "It has no gap, as the valence and conduction bands overlap, by at least 0.30 eV.", "The crystal comes out as a metal with its U, which suits insulators: a U favours moments, and an order of charges or orbitals that would open a gap can be missed."]}, "run_times": {"relaxation_and_ground_state": ["r²SCAN+U+rVV10 single point, 8 runs (10 atoms): from 11 s (80 k-points, spin-polarised, light settings) to 25 s (150 k-points, spin-polarised, light settings) on 4 vCPUs (Intel Xeon), summing to 2.2 min.", "r²SCAN+U+rVV10 single point, 9 runs (spin-polarised): from 7 s (10 atoms, 80 k-points, light settings) to 38 s (40 atoms, 72 k-points, light settings) on 16 vCPUs (Intel Xeon), summing to 2.7 min.", "r²SCAN+U+rVV10 search for the lowest filling of the orbitals, 2 runs (10 atoms, spin-polarised, light settings): 21 s (12 k-points) and 26 s (9 k-points) on 4 vCPUs (Intel Xeon).", "r²SCAN+U+rVV10 relaxation (10 atoms, 150 k-points, spin-polarised, 6 steps): 22 s on 16 vCPUs (Intel Xeon).", "r²SCAN+U+rVV10 single point with band energies, 3 runs (10 atoms, 384 k-points, spin-polarised): from 9 s (bands at 54 k-points) to 15 s (bands at 24 k-points) on 16 vCPUs, summing to 35 s.", "Together these used 70 vCPU-minutes."]}}